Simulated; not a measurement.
{"reaction": "TeClBr → TeCl + Br", "what": "Loss of Br from bromochlorotellurium as a radical, in the gas", "about": "Each species is calculated as one uncharged molecule in vacuum, in its lowest form found, whatever its form in a real solid, liquid or vapour. Molecules are chosen to fill series, and some have never been made.", "series": ["Loss of Br from MClBr as a radical, in the gas", "Loss of X from TeClX as a radical, in the gas", "Loss of Br from TeBrZ as a radical, in the gas"], "method": {"program": "The DFT code, in Gaussian basis sets, with all electrons and scalar relativity (X2C).", "structures": "Shapes, conformers and spins were searched with the learned potential OrbMol-v2. The lowest few of each spin were then relaxed in PBE0-D3(BJ), which also gave the harmonic vibrations. That used x2c-TZVPPall on C and H, and the energies' basis on other atoms.", "energies": "Single points on those structures, each with a search for lower electronic states, in x2c-TZVPPall (quadruple zeta from K on) with added diffuse functions, and with no counterpoise correction. Open shells are unrestricted, and so is a singlet where that lowers it. Each species has the spin that is lowest in ωB97M-V, which is the main method. ωB97M(2) is a double hybrid.", "CCSD(T)": "On restricted Hartree–Fock orbitals, in x2c-TZVPPall, plus MP2's change on going to x2c-QZVPPall with added diffuse functions. Hf to Hg instead have cc-pwCVTZ-PP and cc-pwCVQZ-PP, with core potentials. The valence is correlated, with any shells just under it, and the rest is frozen. It isn't extrapolated to a complete basis.", "thermal_terms": "An ideal gas at 1 bar, of rigid rotors with PBE0-D3(BJ)'s unscaled harmonic vibrations. The entropy of modes under about 100 cm⁻¹ is damped by Grimme's formula. Only one conformer counts, so entropies and free energies of floppy molecules are rough. All the methods share these terms, and the spin–orbit shift.", "charges_and_bond_orders": "Intrinsic charges and spin populations come from the DFT code's own form of intrinsic atomic orbitals, and bond orders are Wiberg–Mayer indices in similar orbitals.", "spin_orbit_coupling": "Its shift is that of self-consistent two-component PBE0, in a triple-zeta basis with spin–orbit core potentials on heavy atoms. A light degenerate radical has its first-order lowering instead, and a free F, Cl or Br atom has its hydride's shift plus that lowering (an atom's from the DFT code's built-in PBE atom)."}, "check_against_measurements": "On 36 measured main-group bond enthalpies (nearly all to H, halogens or alkyls, and none of them to Ga or In), ωB97M-V is off by a mean of 10 kJ/mol (3.1%), and passes the marks that were set beforehand. Its changes between like molecules are 18% off, and 40 of the 40 clear ones have the right sign. The other methods' mean errors are PBE0-D3(BJ) 4.7% on 39, r²SCAN-D4 5.4% on 39, ωB97M(2) 3.3%, CCSD(T) 3.3% on 38. Cases that the two ωB97M functionals were probably fitted to don't count for those.", "check_of_the_search": "Of 139 random reactions that were searched again, with 2.5 times the effort and other random starts, 0 of 263 species and 2 of 32 saddles came out over 4 kJ/mol lower. The largest fall in a barrier was 41 kJ/mol (13%). The reaction enthalpies moved by a mean of 0.1 kJ/mol (0.04%). That leaves out 1 whose repeat hadn't ended.", "doubts": ["TeCl has a degenerate ground state, whose spin–orbit lowering (about 22 kJ/mol to first order) is treated only roughly, and may be missed in part or wholly. Every method shares that error."], "products_less_reactants": {"enthalpy_at_298_K_kJ_per_mol": {"ωB97M-V": 190.7, "PBE0-D3(BJ)": 207.6, "r²SCAN-D4": 207.4, "ωB97M(2)": 202.7, "CCSD(T)": 198.3}, "agreement": "The 5 values agree on its sign. They span 17 kJ/mol, or 9% of ωB97M-V's.", "its_parts_kJ_per_mol": {"ωB97M-V electronic energy": 229.8, "spin–orbit shift": -38.8, "PBE0-D3(BJ) zero-point energy": -2.2, "heating to 298 K": 1.8}, "PBE0-D3(BJ)_entropy_at_298_K_J_per_mol_K": 107, "ωB97M-V_Gibbs_energy_at_1_bar_kJ_per_mol": {"298 K": 159, "500 K": 136, "700 K": 114}, "D3(BJ)_dispersion's_part_of_PBE0's_value_kJ_per_mol": 6.0}, "the_broken_bond_in_PBE0-D3(BJ)": {"ligand": "Br", "distances_Å": {"Te–Br": 2.47}, "bond_order": 0.96, "relaxed_force_constant_N_per_m": 204, "ligand's_intrinsic_charge_e": -0.21, "ligand's_Bader_charge_e": -0.34, "electronic_energy_to_part_the_unrelaxed_fragments_kJ_per_mol": 246, "their_relaxation_afterwards_kJ_per_mol": {"the rest": 0, "the ligand": 0}}, "ceilings_on_the_rate": {"method": "A rough ceiling, as no path was searched: the equilibrium constant, times the rate at which the two products would rejoin if every collision of hard spheres 5 Å across did so, and at most kT/h. A barrier to rejoining, a change of spin or the need to line up makes the real rate lower, perhaps by powers of ten. It's the forward rate alone, in the high-pressure limit, so a small molecule at a reactor's pressure can be far slower, and a surface far faster. The rates aren't checked against measurements, and an error of 10 kJ/mol changes one 8-fold at 300 °C. The methods share their entropies, whose error can be tenfold too, and isn't in the spread.", "200 °C": {"log10_of_the_rate_per_s": {"ωB97M-V": -5.7, "PBE0-D3(BJ)": -7.6, "r²SCAN-D4": -7.5, "ωB97M(2)": -7.0, "CCSD(T)": -6.5}, "spread_across_methods_in_powers_of_ten": 1.9, "in_ωB97M-V": {"set_by": "the products' parting", "ΔH_kJ_per_mol": 191, "log10_of_the_prefactor_of_exp(−ΔH/RT)_per_s": 15.4}}, "300 °C": {"log10_of_the_rate_per_s": {"ωB97M-V": -2.0, "PBE0-D3(BJ)": -3.6, "r²SCAN-D4": -3.5, "ωB97M(2)": -3.1, "CCSD(T)": -2.7}, "spread_across_methods_in_powers_of_ten": 1.5, "in_ωB97M-V": {"set_by": "the products' parting", "ΔH_kJ_per_mol": 191, "log10_of_the_prefactor_of_exp(−ΔH/RT)_per_s": 15.4}}, "400 °C": {"log10_of_the_rate_per_s": {"ωB97M-V": 0.5, "PBE0-D3(BJ)": -0.8, "r²SCAN-D4": -0.8, "ωB97M(2)": -0.4, "CCSD(T)": -0.1}, "spread_across_methods_in_powers_of_ten": 1.3, "in_ωB97M-V": {"set_by": "the products' parting", "ΔH_kJ_per_mol": 191, "log10_of_the_prefactor_of_exp(−ΔH/RT)_per_s": 15.3}}}, "species": [{"species": "TeClBr", "name": "bromochlorotellurium", "formula": "BrClTe", "spin": "singlet", "starts_relaxed": {"by the learned potential": 8, "by DFT, until clearly higher": 3}, "in_PBE0-D3(BJ)": {"bonds_to_the_centre": [{"ligand": "Cl", "count": 1, "distances_Å": {"Te–Cl": 2.322}, "bond_order": 0.9, "relaxed_force_constant_N_per_m": 235, "ligand's_intrinsic_charge_e": -0.3}, {"ligand": "Br", "count": 1, "distances_Å": {"Te–Br": 2.47}, "bond_order": 0.96, "relaxed_force_constant_N_per_m": 204, "ligand's_intrinsic_charge_e": -0.21}], "angles_degrees": {"Br–Te–Cl": [99]}, "centre's_charge_e": {"intrinsic": 0.51, "Bader": 0.78}, "dipole_moment_D": 1.59, "highest_filled_level_eV": -6.59, "orbital_gap_eV": 3.76, "zero_point_energy_kJ_per_mol": 4.5, "entropy_at_298_K_J_per_mol_K": 321, "strongest_harmonic_infrared_bands_[cm⁻¹,km/mol]": [[107, 1], [267, 17], [380, 34]], "atoms_Å": "Te 0.000 0.000 0.000; Cl -0.678 -0.378 2.189; Br 2.043 -1.388 -0.040"}}, {"species": "TeCl", "name": "tellurium monochloride", "formula": "ClTe", "spin": "doublet", "⟨S²⟩_in_ωB97M-V": 0.753, "starts_relaxed": {"by the learned potential": 8, "by DFT, until clearly higher": 1}, "in_PBE0-D3(BJ)": {"bonds_to_the_centre": [{"ligand": "Cl", "count": 1, "distances_Å": {"Te–Cl": 2.31}, "bond_order": 1.04, "relaxed_force_constant_N_per_m": 254, "ligand's_intrinsic_charge_e": -0.27}], "centre's_charge_e": {"intrinsic": 0.27, "Bader": 0.44}, "centre's_intrinsic_spin_population": 0.92, "dipole_moment_D": 1.35, "highest_filled_level_eV": -6.43, "orbital_gap_eV": 2.1, "zero_point_energy_kJ_per_mol": 2.4, "entropy_at_298_K_J_per_mol_K": 253, "strongest_harmonic_infrared_bands_[cm⁻¹,km/mol]": [[394, 27]], "atoms_Å": "Te 0.000 0.000 0.000; Cl -0.025 -2.109 0.943"}}, {"species": "Br", "name": "bromine atom", "formula": "Br", "smiles": "[Br]", "spin": "doublet", "⟨S²⟩_in_ωB97M-V": 0.752}], "run_times": ["search over shapes, conformers and spins, with the learned potential OrbMol-v2, 2 runs (2 to 3 atoms): 8 to 18 s each on 4 vCPUs (AMD EPYC).", "PBE0-D3(BJ) relaxations and vibrations, in the DFT code, 3 runs (1 to 3 atoms): 7 to 98 s each on 4 vCPUs (AMD EPYC, Intel Xeon).", "single points in four functionals, with PBE0's charges and bond orders, in the DFT code, 3 runs (1 to 3 atoms): 12 to 72 s each on 4 vCPUs (AMD EPYC, Intel Xeon).", "PBE0 single points without and with spin–orbit coupling, in the DFT code, 3 runs (2 to 3 atoms): 3 to 13 s each on 4 vCPUs (AMD EPYC).", "CCSD(T) in a triple-zeta basis, and MP2 in a quadruple-zeta one, in the DFT code (3 atoms): 13 s on 8 vCPUs (AMD EPYC).", "CCSD(T) in a triple-zeta basis, and MP2 in a quadruple-zeta one, in the DFT code, 2 runs (1 to 2 atoms): 4 to 16 s each on 4 vCPUs (AMD EPYC).", "PBE0-D3(BJ) single points of the two unrelaxed fragments, in the DFT code (2 atoms): 7 s on 4 vCPUs (AMD EPYC)."]}